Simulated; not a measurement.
{"material": "Fm-3m Al(111) on Pnma NiSi(111)", "family": "joints between two conductors", "design": {"substrate": "NiSi", "film": "Al", "fit": 1}, "method": "One abrupt interface between two stoichiometric slabs in vacuum, at 0 K, with the film strained to the substrate. Indices are on the axes of each space group's standard setting. Each crystal was relaxed beforehand in r²SCAN+rVV10 in VASP. The learned potential PET-MAD ranked its faces and endings, and with D3 chose the arrangement, and but for magnetic metals and some other magnets set the film's thinning and inner displacements and each slab's far face, which DFT holds as they are. r²SCAN+rVV10 in our DFT code (PAW, 480 eV, dipole correction) relaxed up to 6 Å on each side of the interface, and the same atoms of each slab alone, for up to three pairs of endings. The values are those of the pair with the highest work of separation less the cost of its two cuts, which is the potential's less what the bare slabs gain in DFT.", "check_against_measurements": {"summary": "The works were compared with published values for 30 pairs. The 6 pairs of solid elements, whose values rest on estimated surface energies, were 0.27 J/m² off (root mean square), but the 24 of a metal on a carbide, nitride or boride, mostly measured as liquid drops and then raised by 28% (the median by which the solid metals' calculated surface energies exceed their liquids' measured surface tensions), were 1.3 J/m² too high on average, and their differences hardly beat predicting none (1.15 against 1.26 J/m²). The work functions of 41 faces, nearly all of elements, were 0.31 eV off, and 0.11 eV too low on average. Works between other compounds, and the distance, are unchecked. About a fifth of the library was added after this comparison: most of its magnets, ordered alloys and semimetals, every crystal of over 24 atoms, and those with Pr, Nd or a noble gas.", "properties": {"work of separation": {"bar": "missed, with an error in a change of 1.18 J/m², against a bar of 0.45 and 1.44 for predicting no change", "least_change_taken_as_resolved": "1.45 J/m²"}, "contact potential": {"bar": "missed, with an error in a change of 0.41 eV, against a bar of 0.30 and 0.82 for predicting no change", "least_change_taken_as_resolved": "0.45 eV"}}}, "warnings": ["Nothing tests how far the two crystals would react in time, or whether this interface could be grown. Other faces, endings or oxygen contents can give very different values."], "substrate": {"formula": "NiSi", "space_group": "Pnma", "lattice_lengths_A": [5.109, 3.329, 5.567], "face": "(111)", "cells_in_the_ending": 1, "outer_planes_before_relaxing": "Ni₂, NiSi at 1.1 Å, NiSi₂ at 1.4 Å, Si at 1.8 Å", "on_the_relaxed_bare_face": "each element's outermost atom lies at a depth of 0.0 Å for Ni and 0.7 Å for Si", "bare_work_function_eV": 4.51}, "film": {"formula": "Al", "space_group": "Fm-3m", "lattice_lengths_A": [3.978, 3.978, 3.978], "face": "(111)", "cells_in_the_ending": 1, "outer_planes_before_relaxing": "Al, Al at 2.3 Å", "note": "The lattice lengths are the unstrained crystal's, and the bare levels the strained film's.", "bare_work_function_eV": 4.13}, "fit": "11 cells of Al(111) on 2 of NiSi(111), with [2-31] along [10-1], in 75.9 Å² and 146 atoms; the film is strained by +1.7% and −0.9% in the plane and −0.1% along its normal", "values": {"work_of_separation_J_per_m2": 3.06, "shortest_distance_across_A": 2.26, "contact_potential_eV": -0.39}, "standard_errors": {}, "definitions": {"work_of_separation_J_per_m2": "The energy to part the interface into two relaxed slabs, with the film still strained.", "shortest_distance_across_A": "The shortest distance between an atom of the substrate and one of the film.", "contact_potential_eV": "The film's work function less the substrate's, on the bare faces that join."}, "search": ["the learned potential PET-MAD, with D3's dispersion, relaxed 48 placings of 3 pairs of endings, and has a work of separation of 3.30 J/m² for this one", "NiSi ends, before relaxing and in one cell of its face, in Ni₂, NiSi at 1.1 Å, NiSi₂ at 1.4 Å, Si at 1.8 Å"], "other_endings": ["in the same DFT with NiSi ending in Ni, NiSi at 0.8 Å, NiSi₂ at 1.2 Å, Si at 1.5 Å (the cut goes through a plane of Ni₂, and leaves it partly filled, with Ni), which ranks 0.46 J/m² behind: contact potential −0.65 eV and work of separation 2.49 J/m², with a bare work function of 4.78 eV for NiSi and Al–Ni nearest across (its joined cell's furthest atom, of Al, moved 0.73 Å)", "in the same DFT with NiSi ending in NiSi, NiSi₂ at 0.4 Å, Si at 0.8 Å, Ni₂ at 1.6 Å, which ranks 0.86 J/m² behind: contact potential −0.69 eV and work of separation 2.19 J/m², with a bare work function of 4.82 eV for NiSi and Al–Si nearest across (its joined cell's furthest atom, of Al, moved 0.42 Å)"], "bonding": "shortest distance across 2.26 Å (Al–Ni, the film's atom first); contacts within 1.17 times their covalent radii and 0.7 Å of both atoms' shortest: Al–Ni 23.7 per nm² at 2.26–2.78 Å, Al–Si 5.3 per nm² at 2.54–2.65 Å", "structure": {"cell_A": [[4.281, 6.226, 0.0], [-7.915, 6.226, 0.0], [0.0, 0.0, 38.4]], "symbols": "Si Ni Si Si Ni Si Ni Ni Si Ni Si Si Ni Si Ni Ni Si Ni Si Si Ni Si Ni Ni Si Ni Si Si Ni Si Ni Ni Si Ni Si Si Ni Si Ni Ni Si Ni Si Si Ni Si Ni Ni Si Ni Si Si Ni Si Ni Ni Si Ni Si Si Ni Si Ni Ni Si Ni Si Si Ni Si Ni Ni Si Ni Si Si Ni Si Ni Ni Al Al Al Al Al Al Al Al Al Al Al Al Al Al Al Al Al Al Al Al Al Al Al Al Al Al Al Al Al Al Al Al Al Al Al Al Al Al Al Al Al Al Al Al Al Al Al Al Al Al Al Al Al Al Al Al Al Al Al Al Al Al Al Al Al Al", "substrate_atoms": 80, "positions_from_the_learned_potential_A": [[-4.83, 8.93, 7.02], [-3.2, 7.37, 7.21], [1.3, 5.72, 7.19], [-7.13, 6.46, 7.2], [-4.39, 11.09, 7.46], [-0.73, 3.43, 7.59], [1.43, 3.71, 8.33], [-5.53, 7.45, 8.65], [-3.27, 7.8, 9.39], [-7.67, 6.25, 9.56], [-4.79, 10.7, 9.71], [0.68, 5.46, 9.74], [-0.72, 3.72, 9.96], [0.98, 2.19, 10.1], [-4.7, 8.72, 10.88], [-3.73, 6.23, 11.11], [-7.58, 6.54, 11.84], [0.23, 5.01, 12.05], [-3.0, 9.47, 12.19], [2.48, 4.25, 12.25], [1.07, 2.49, 12.4], [-5.14, 7.18, 12.61], [-2.9, 7.49, 13.34], [-3.72, 11.21, 13.58], [0.31, 5.3, 14.32], [2.03, 3.76, 14.5], [0.62, 2.02, 14.67], [-3.66, 9.22, 14.79], [-5.06, 7.47, 14.88], [2.75, 5.92, 15.0], [-7.21, 6.24, 15.79], [-0.11, 3.77, 16.08], [2.18, 4.09, 16.76], [-4.07, 8.79, 17.17], [-5.55, 7.06, 17.16], [-0.09, 1.76, 17.18], [2.78, 6.3, 17.23], [-3.42, 11.0, 17.59], [0.72, 5.16, 18.1], [1.54, 2.63, 18.4], [-3.02, 2.71, 7.02], [-1.38, 1.14, 7.21], [-4.79, 5.72, 7.19], [-1.04, 6.46, 7.2], [-2.57, 4.87, 7.46], [-2.54, 9.66, 7.59], [-4.67, 3.71, 8.33], [0.57, 7.45, 8.65], [-1.45, 1.58, 9.39], [-1.58, 6.25, 9.56], [-2.97, 4.47, 9.71], [-5.42, 5.46, 9.74], [-2.54, 9.94, 9.96], [-0.83, 8.42, 10.1], [-2.88, 2.49, 10.88], [2.37, 6.23, 11.11], [-1.48, 6.54, 11.84], [-5.87, 5.01, 12.05], [-1.18, 3.25, 12.19], [-3.62, 4.25, 12.25], [-0.75, 8.71, 12.4], [0.96, 7.18, 12.61], [-1.08, 1.26, 13.32], [-1.93, 5.0, 13.61], [-5.77, 5.3, 14.33], [-4.06, 3.78, 14.55], [-1.19, 8.24, 14.68], [-1.81, 3.02, 14.74], [1.07, 7.47, 14.88], [-3.33, 5.96, 15.13], [-1.09, 6.23, 15.83], [-1.97, 10.01, 16.08], [-3.97, 4.13, 16.83], [-2.26, 2.61, 17.01], [0.57, 7.14, 17.16], [-1.89, 7.98, 17.12], [-3.29, 6.26, 17.5], [-1.5, 4.7, 17.68], [-5.5, 5.04, 18.22], [-0.28, 8.81, 18.42], [-1.31, 4.24, 31.38], [-2.92, 4.05, 29.07], [-2.26, 5.54, 26.78], [-1.32, 4.22, 24.48], [-2.88, 4.01, 22.2], [-2.38, 5.59, 19.9], [-1.03, 1.41, 31.38], [1.63, 7.44, 29.07], [-1.99, 2.71, 26.78], [-1.05, 1.39, 24.48], [1.62, 7.41, 22.03], [-2.28, 2.7, 19.53], [0.97, 5.94, 31.38], [-0.65, 5.75, 29.07], [0.02, 7.24, 26.78], [0.96, 5.92, 24.48], [-0.67, 5.7, 22.18], [-0.0, 6.92, 19.83], [-6.4, 6.51, 31.38], [-0.1, 0.09, 29.07], [0.56, 1.58, 26.78], [-6.41, 6.49, 24.48], [4.14, 6.3, 22.24], [0.23, 1.47, 19.95], [-4.4, 11.03, 31.38], [1.9, 4.61, 29.07], [2.56, 6.11, 26.78], [-4.41, 11.01, 24.48], [1.91, 4.6, 22.17], [2.5, 5.94, 19.68], [1.24, 3.11, 31.38], [-0.37, 2.92, 29.07], [0.29, 4.41, 26.78], [1.23, 3.09, 24.48], [-0.4, 2.84, 22.25], [0.14, 4.11, 20.03], [-3.85, 5.37, 31.38], [-5.47, 5.18, 29.07], [-4.81, 6.67, 26.78], [-3.87, 5.35, 24.48], [-5.49, 5.24, 22.32], [-4.85, 6.89, 19.68], [-1.85, 9.9, 31.38], [-3.46, 9.71, 29.07], [-2.8, 11.2, 26.78], [-1.86, 9.88, 24.48], [-3.42, 9.67, 22.21], [-2.78, 11.3, 20.06], [-4.12, 8.2, 31.38], [-5.74, 8.01, 29.07], [-5.08, 9.5, 26.78], [-4.14, 8.18, 24.48], [-5.73, 8.01, 22.13], [-4.79, 9.56, 19.92], [0.7, 8.77, 31.38], [-0.92, 8.58, 29.07], [-4.54, 3.84, 26.78], [0.68, 8.75, 24.48], [-0.92, 8.52, 22.22], [-4.58, 4.03, 20.21], [-1.58, 7.07, 31.38], [-3.19, 6.88, 29.07], [-2.53, 8.37, 26.78], [-1.59, 7.05, 24.48], [-3.21, 6.89, 22.14], [-2.37, 8.35, 19.71]], "relaxed_positions_A": [[-4.83, 8.93, 7.02], [-3.2, 7.37, 7.21], [1.3, 5.72, 7.19], [-7.13, 6.46, 7.2], [-4.39, 11.09, 7.46], [-0.73, 3.43, 7.59], [1.43, 3.71, 8.33], [-5.53, 7.45, 8.65], [-3.27, 7.8, 9.39], [-7.67, 6.25, 9.56], [-4.79, 10.7, 9.71], [0.68, 5.46, 9.74], [-0.72, 3.72, 9.96], [0.98, 2.19, 10.1], [-4.7, 8.72, 10.88], [-3.73, 6.23, 11.11], [-7.58, 6.54, 11.84], [0.23, 5.01, 12.05], [-3.0, 9.47, 12.19], [2.48, 4.25, 12.25], [1.07, 2.49, 12.4], [-5.14, 7.18, 12.61], [-2.89, 7.48, 13.35], [-3.7, 11.21, 13.59], [0.33, 5.29, 14.34], [2.04, 3.75, 14.5], [0.63, 2.0, 14.69], [-3.64, 9.22, 14.81], [-5.04, 7.47, 14.89], [2.77, 5.93, 15.01], [-7.18, 6.23, 15.82], [-0.08, 3.75, 16.11], [2.21, 4.09, 16.77], [-4.03, 8.79, 17.2], [-5.51, 7.06, 17.17], [-0.07, 1.75, 17.24], [2.82, 6.28, 17.22], [-3.39, 11.0, 17.65], [0.77, 5.16, 18.12], [1.58, 2.63, 18.4], [-3.02, 2.71, 7.02], [-1.38, 1.14, 7.21], [-4.79, 5.72, 7.19], [-1.04, 6.46, 7.2], [-2.57, 4.87, 7.46], [-2.54, 9.66, 7.59], [-4.67, 3.71, 8.33], [0.57, 7.45, 8.65], [-1.45, 1.58, 9.39], [-1.58, 6.25, 9.56], [-2.97, 4.47, 9.71], [-5.42, 5.46, 9.74], [-2.54, 9.94, 9.96], [-0.83, 8.42, 10.1], [-2.88, 2.49, 10.88], [2.37, 6.23, 11.11], [-1.48, 6.54, 11.84], [-5.87, 5.01, 12.05], [-1.18, 3.25, 12.19], [-3.62, 4.25, 12.25], [-0.75, 8.71, 12.4], [0.96, 7.18, 12.61], [-1.07, 1.26, 13.32], [-1.92, 5.01, 13.61], [-5.75, 5.29, 14.34], [-4.05, 3.77, 14.55], [-1.17, 8.22, 14.69], [-1.79, 3.02, 14.76], [1.08, 7.48, 14.88], [-3.31, 5.96, 15.15], [-1.07, 6.21, 15.86], [-1.94, 9.99, 16.11], [-3.93, 4.14, 16.84], [-2.23, 2.6, 17.03], [0.6, 7.13, 17.18], [-1.86, 7.96, 17.15], [-3.25, 6.24, 17.52], [-1.46, 4.69, 17.73], [-5.46, 5.05, 18.24], [-0.25, 8.82, 18.42], [-1.3, 4.2, 31.48], [-2.92, 4.01, 29.16], [-2.26, 5.5, 26.87], [-1.32, 4.18, 24.58], [-2.89, 3.99, 22.26], [-2.38, 5.58, 19.93], [-1.03, 1.37, 31.48], [1.63, 7.4, 29.16], [-1.98, 2.67, 26.87], [-1.04, 1.35, 24.58], [1.63, 7.39, 22.09], [-2.26, 2.69, 19.56], [0.97, 5.9, 31.48], [-0.64, 5.7, 29.16], [0.02, 7.2, 26.87], [0.96, 5.88, 24.58], [-0.67, 5.68, 22.24], [0.01, 6.93, 19.85], [-6.4, 6.46, 31.48], [-0.1, 0.04, 29.16], [0.56, 1.54, 26.87], [-6.41, 6.44, 24.58], [4.15, 6.28, 22.29], [0.31, 1.51, 20.03], [-4.39, 10.99, 31.48], [1.91, 4.57, 29.16], [2.57, 6.07, 26.87], [-4.41, 10.97, 24.58], [1.92, 4.58, 22.25], [2.55, 5.99, 19.68], [1.25, 3.07, 31.48], [-0.37, 2.87, 29.16], [0.29, 4.37, 26.87], [1.23, 3.05, 24.58], [-0.39, 2.84, 22.31], [0.21, 4.13, 20.05], [-3.85, 5.33, 31.48], [-5.47, 5.14, 29.16], [-4.8, 6.63, 26.87], [-3.86, 5.31, 24.58], [-5.48, 5.18, 22.39], [-4.84, 6.9, 19.68], [-1.85, 9.86, 31.48], [-3.46, 9.67, 29.16], [-2.8, 11.16, 26.87], [-1.86, 9.84, 24.58], [-3.42, 9.64, 22.27], [-2.75, 11.29, 20.09], [-4.12, 8.16, 31.48], [-5.74, 7.97, 29.16], [-5.07, 9.46, 26.87], [-4.14, 8.14, 24.58], [-5.74, 7.98, 22.22], [-4.79, 9.59, 19.96], [0.7, 8.73, 31.48], [-0.91, 8.53, 29.16], [-4.53, 3.8, 26.87], [0.69, 8.71, 24.58], [-0.92, 8.49, 22.29], [-4.58, 4.0, 20.23], [-1.57, 7.03, 31.48], [-3.19, 6.84, 29.16], [-2.53, 8.33, 26.87], [-1.59, 7.01, 24.58], [-3.22, 6.85, 22.2], [-2.36, 8.35, 19.72]], "largest_force_eV_per_A": 0.018}, "run_times": ["structure search with the learned potential PET-MAD and D3 (146 atoms): 252 s on 16 vCPUs (AMD EPYC).", "r²SCAN+rVV10 relaxation of a slab in our DFT code, 7 runs (66 to 146 atoms): 14 to 359 s each on 16 vCPUs (AMD EPYC, Intel Xeon).", "r²SCAN+rVV10 single point of a slab in our DFT code, 7 runs (66 to 146 atoms): 31 to 269 s each on 16 vCPUs (AMD EPYC)."]}